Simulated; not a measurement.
{"formula": "EuMgAg5", "space_group": "I-4m2", "property": "Mössbauer parameters", "of": {"nucleus": "151Eu"}, "method": {"name": "r²SCAN", "program": "dft", "known_error": "In our tests its isomer shifts missed 26 measured ones by 1.3 mm/s on average, of a range of 14."}, "notes": ["The parameters are for atoms at rest. Velocities are for the γ ray of 21.54 keV. The coupling is eQVzz, for the ground level's tabulated quadrupole moment Q of +903 mb (Stone, IAEA, INDC(NDS)-0833, 2021).", "The isomer shift is against EuF₃, from the density at the nucleus by a straight line that is fitted to the measured shifts of 26 sites. It spreads the shifts of Eu(II) about half as widely again as they are measured. For Eu(III) it has held only in oxides and a fluoride. Beside Cl and Br, r²SCAN left that ion partly divalent, and its shift 4 mm/s too low. We haven't compared this nucleus's calculated couplings with measured ones.", "Spin–orbit coupling is left out, which can move the gradients at and beside Eu. In our tests it moved some heavy elements' by next to nothing, and Bi's in Bi₂Se₃ by over half.", "The gradients are those of the magnetic state, whose order, uneven filling of the orbitals or slight distortion can give a site a gradient or an asymmetry that the structure's symmetry forbids.", "In a metal, Eu that is really trivalent or of intermediate valence can come out too nearly divalent, with a shift that is several mm/s too low.", "The remaining notes are on the crystal's structure and ground state.", "r²SCAN puts Eu's filled 4f levels too high, which narrows the gap of a compound of divalent Eu or closes it, and its volume can be 5% too small.", "r²SCAN can choose the wrong magnetic order in a metal."], "caution": "The crystal's structure or ground state is in some doubt; see the notes after the results.", "values": {"sites": {"Eu": {"isomer_shift_mm_per_s": -8.6, "quadrupole_coupling_mm_per_s": -2.36, "Vzz_1e21_V_per_m2": -1.88, "asymmetry": 0, "Vzz_axis": "along c"}}}, "structure": {"cell": {"a": 7.21, "c": 5.452}, "sites": [["Eu", "2a", 0, 0, 0], ["Mg", "2c", 0, 0.5, 0.25], ["Ag", "2d", 0, 0.5, 0.75], ["Ag", "8g", 0.3059, 0.3059, 0]], "relaxed_in": "r²SCAN", "starting_structure": "a calculated one, made by putting other elements into a structure from the Materials Project or the Crystallography Open Database and relaxing it with the learned potential PET-OMat"}, "ground_state": {"method": "r²SCAN", "program": "dft", "energy_above_hull_meV_per_atom": 0, "magnetic_order": "ferromagnetic", "kind_of_order_is_decided_in_this_method": false}, "notes_on_the_results": {"notes": ["No hyperfine field is given, since in our tests at Eu and Gd its contact part was 3 to 8 times the whole measured field.", "The remaining notes are on the crystal's structure and ground state.", "The magnetic order is undecided, since the lowest states are too close to rank with confidence."]}, "run_times": {"this_property": ["r²SCAN single point with electric field gradients, 2 runs (7 atoms, spin-polarised): 60 s (1,372 k-points) and 1.9 min (2,916 k-points) on 16 vCPUs (Intel Xeon)."]}}